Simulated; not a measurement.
{"property": "core-level binding energies and their shifts (XPS)", "surface": "bare CoSi₂(111), ending in a Si–Co–Si trilayer", "species": "SiH2(NHtBu)2 (bis(tert-butylamino)silane), adsorbed whole. 1 of its N is bonded to 1 Si of the surface.", "structure_from": "r²SCAN+rVV10 in our DFT code relaxed it, after a search with a learned potential. It's the lowest structure found in which the adsorbate stays whole, but the search also met a lower product of a reaction. In that functional it lies at -1.04 eV from the clean slab and the free adsorbate.", "series": ["Core levels after adsorption of the disubstituted silanes, SiH2X2, on bare CoSi₂(111), ending in a Si–Co–Si trilayer, changing the group X", "Core levels after adsorption of SiH2(NHtBu)2 on bare silicides and aluminides, changing the compound"], "slab": "The slab was cut from the bulk crystal, with 3 Si–Co–Si trilayers. The lowest is held at the bulk's places. Here its cell has 55 Si, 27 Co, 22 H, 8 C and 2 N in all, on 1.10 nm², which makes 0.91 of the added species per nm².", "definition": "A binding energy is the energy that takes one electron out of that atom's core shell, with the other electrons relaxed and the nuclei held, as in the main line of an X-ray photoelectron spectrum (XPS). It counts from the Fermi level. For a shift from a gas, the clean face's work function is added. A shift is this line less the other, so that a positive one is a higher binding energy. Its initial-state part is the change in the depth of the shell's Kohn–Sham level without a hole, and its final-state part is the rest, which is negative where the hole is better screened. Satellites, multiplets and vibrations are left out.", "method": "Plane-wave PAW DFT in VASP 6.6.1, in r²SCAN, RPBE and PBEsol, all on that one structure, with a cutoff of 450 eV, real-space projectors, Gaussian smearing of 0.15 eV, a shifted 3×3 mesh, and the Coulomb kernel cut off across the vacuum. The PAW files are Si_GW, Co, H, C and N_GW. Each energy is the difference of two self-consistent total energies, with and without the hole (ΔSCF). The hole is spherical and has no spin, and the rest of the core is frozen. The runs have no spin. The electron goes to the Fermi level. Our own classical correction, for a charge and its mirror image with the calculated dipole, takes out the repulsion of the hole's periodic images. Charges are Bader's, from critic2, and count the hole's own. They're only a rough guide to a shift, since a hole makes its atom's basin swell, and the border between two atoms of one element moves easily. So a species' gain of Bader electrons overstates what the hole draws from the slab, most of all where its atom is bonded to the surface. A bond here is a distance within about 0.4 Å of the sum of two covalent radii.", "scale": "The calculation gives only differences, so each functional is made to match one measured line of each element, which no shift depends on: Si 2p3/2 at 107.1 eV in SiH4 gas (our estimate from the 107.3 eV that Ozaki et al., 2016 give for Si 2p, which we take for the doublet's centre); N 1s at 405.52 eV in NH3 gas (as given by Jana and Herbert, 2023); C 1s at 290.84 eV in CH4 gas (as given by Wang and Chong, 2025); Co 2p3/2 at 778.06 eV from the Fermi level in CoTe₂ (as given by Shelke et al., 2025).", "known_errors": "Our lab check was on faces of metals, clean and with atoms or small molecules. r²SCAN missed 19 measured shifts of the substrate's own top atoms by 0.07 eV on average, or 20% of their mean size (RPBE by 0.06 eV and PBEsol by 0.06 eV), and by 0.1 at most, and had the right sign in 15 of the 15 of 0.2 eV or more. It missed 34 binding energies by 0.20 eV on average, or 0.05% (RPBE by 0.26 eV and PBEsol by 0.27 eV), and by 0.7 at most. In a change of those from one species or surface to another it missed by 0.29 eV, or 23% of the changes' mean size. That met our own marks. It had no case like this one, with such a species on this sort of substrate, so these values' errors may be larger. The scale of Co is set in a metallic crystal, and carries over to other materials less well. On such scales r²SCAN's binding energies of gases were off from measurements by -0.1 to +0.1 eV for Sn, -1.2 to -0.3 eV for Ti, -1.1 to -0.3 eV for Cr, +0.3 to +0.4 eV for Fe and +0.2 to +0.9 eV for Co (at most 0.3%), and no other element was tested. A distance between such a line and another element's has that error too, and shifts between like compounds should be surer. On the molecules by which we chose the PAW files, r²SCAN's shifts differed on average from those of all-electron PySCF, whose whole core relaxes, by 0.18 eV for Si (7%; 6 molecules; 0.11 eV in the final-state part alone), 0.04 eV for N (1%; 8 molecules; 0.02 eV in the final-state part alone), 0.05 eV for C (1%; 10 molecules; 0.03 eV in the final-state part alone) and 0.04 eV for Co (5%; 2 molecules; 0.17 eV in the final-state part alone). In tests on Al, Cu or Ru, a line moved by 0.02 eV on average and 0.07 at most with the holes twice as far apart, at the same coverage (6 holes, in PBEsol); by 0.01 eV on average and 0.02 at most with a finer k-mesh (6 holes, in PBEsol); by 0.04 eV on average and 0.14 at most with a cutoff of 600 eV and exact projectors (6 holes, in r²SCAN). At the top of a tall species the holes' distance moved one by 0.11 eV. No thicker slab of a metal was tested. No shift of a surface species from a free molecule was checked against measurements, and such a one also has the error of the face's vacuum level. The lines are for this coverage, and include the field of the species in the other cells. In three PBEsol tests outside metals, a quarter of the coverage moved a line by 0.14 to 0.37 eV, or 14 to 27% of the species' change to the vacuum level. A line also depends on its structure: bonds 0.02 Å shorter moved one molecule's Hf 4f by 0.22 eV.", "substrate": {"about": "Its own lines are of a hole in a supercell of 81 atoms of the bulk crystal, at the slab's calculated lattice. The scales' crystals have lattices of their own, so even a pure metal's line can differ a little from the one that sets its scale.", "binding_energy_eV": {"Co 2p3/2": {"r²SCAN": 778.54, "RPBE": 778.61, "PBEsol": 778.59}, "Si 2p3/2": {"r²SCAN": 99.39, "RPBE": 99.5, "PBEsol": 99.58}}, "clean_face's_work_function_eV": {"r²SCAN": 5.29, "RPBE": 5.06, "PBEsol": 5.2}, "work_function_with_the_species_in_r²SCAN_eV": 3.87}, "lines": [{"line": "Si 2p3/2", "atom": "Si1", "which_is": "Si in SiH2(NHtBu)2, bonded to 2 H and 2 N", "atoms_like_it_with_itself": 1, "bond_lengths_ang": {"H": [1.48, 1.48], "N": [1.7, 1.83]}, "height_over_the_clean_face's_outermost_heavy_atom_ang": 2.8, "binding_energy_eV": {"r²SCAN": 101.05, "RPBE": 101.06, "PBEsol": 101.01}, "shifts": [{"from": "the substrate's own line", "eV": {"r²SCAN": 1.66, "RPBE": 1.56, "PBEsol": 1.43}, "initial-state_part_in_r²SCAN_eV": 0.23, "final-state_part_in_r²SCAN_eV": 1.43}, {"from": "free SiH2(NHtBu)2's Si bonded to 2 H and 2 N", "eV": {"r²SCAN": 0.07, "RPBE": -0.05, "PBEsol": 0.0}, "initial-state_part_in_r²SCAN_eV": 2.07, "final-state_part_in_r²SCAN_eV": -2.0}], "in_r²SCAN": {"bader_charge_without_and_with_the_hole_e": [2.81, 2.22], "species'_gain_of_bader_electrons_with_the_hole": 0.43, "correction_for_the_hole's_images_already_included_eV": -0.07}}, {"line": "N 1s", "atom": "N2", "which_is": "N in SiH2(NHtBu)2, bonded to H, C and Si, and to Si of the surface", "atoms_like_it_with_itself": 1, "bond_lengths_ang": {"H": [1.03], "C": [1.55], "Si": [1.83], "surface Si": [2.11]}, "height_over_the_clean_face's_outermost_heavy_atom_ang": 2.3, "binding_energy_eV": {"r²SCAN": 399.14, "RPBE": 399.15, "PBEsol": 399.23}, "shifts": [{"from": "free SiH2(NHtBu)2's N bonded to H, C and Si", "eV": {"r²SCAN": 0.88, "RPBE": 0.74, "PBEsol": 0.78}, "initial-state_part_in_r²SCAN_eV": 3.49, "final-state_part_in_r²SCAN_eV": -2.61}], "in_r²SCAN": {"bader_charge_without_and_with_the_hole_e": [-1.58, -1.41], "species'_gain_of_bader_electrons_with_the_hole": 0.41, "correction_for_the_hole's_images_already_included_eV": -0.04}}, {"line": "C 1s", "atom": "C3", "which_is": "C in SiH2(NHtBu)2, bonded to N and 3 C", "atoms_like_it_with_itself": 1, "bond_lengths_ang": {"N": [1.49], "C": [1.53, 1.53, 1.53]}, "height_over_the_clean_face's_outermost_heavy_atom_ang": 4.0, "doubt": "With a hole in every cell the work function is under 2 eV, so the species probably draws too many electrons. In one such test, putting the holes twice as far apart cut those by 30%, and the line by 0.11 eV.", "binding_energy_eV": {"r²SCAN": 286.25, "RPBE": 286.31, "PBEsol": 286.37}, "shifts": [{"from": "free SiH2(NHtBu)2's C bonded to N and 3 C", "eV": {"r²SCAN": 0.12, "RPBE": 0.02, "PBEsol": 0.04}, "initial-state_part_in_r²SCAN_eV": 1.44, "final-state_part_in_r²SCAN_eV": -1.32}], "in_r²SCAN": {"bader_charge_without_and_with_the_hole_e": [0.43, -0.68], "species'_gain_of_bader_electrons_with_the_hole": 0.32, "correction_for_the_hole's_images_already_included_eV": -0.24}}, {"line": "C 1s", "atom": "C4", "which_is": "C in SiH2(NHtBu)2, bonded to 3 C and N", "atoms_like_it_with_itself": 1, "bond_lengths_ang": {"C": [1.52, 1.52, 1.53], "N": [1.55]}, "height_over_the_clean_face's_outermost_heavy_atom_ang": 3.3, "binding_energy_eV": {"r²SCAN": 286.26, "RPBE": 286.27, "PBEsol": 286.35}, "shifts": [{"from": "free SiH2(NHtBu)2's C bonded to N and 3 C", "eV": {"r²SCAN": 0.17, "RPBE": 0.02, "PBEsol": 0.06}, "initial-state_part_in_r²SCAN_eV": 1.98, "final-state_part_in_r²SCAN_eV": -1.81}], "in_r²SCAN": {"bader_charge_without_and_with_the_hole_e": [0.3, -0.73], "species'_gain_of_bader_electrons_with_the_hole": 0.39, "correction_for_the_hole's_images_already_included_eV": -0.1}}, {"line": "N 1s", "atom": "N5", "which_is": "N in SiH2(NHtBu)2, bonded to H, C and Si", "atoms_like_it_with_itself": 1, "bond_lengths_ang": {"H": [1.02], "C": [1.49], "Si": [1.7]}, "height_over_the_clean_face's_outermost_heavy_atom_ang": 3.1, "binding_energy_eV": {"r²SCAN": 398.09, "RPBE": 398.15, "PBEsol": 398.21}, "shifts": [{"from": "free SiH2(NHtBu)2's N bonded to H, C and Si", "eV": {"r²SCAN": -0.19, "RPBE": -0.3, "PBEsol": -0.26}, "initial-state_part_in_r²SCAN_eV": 1.64, "final-state_part_in_r²SCAN_eV": -1.83}], "in_r²SCAN": {"bader_charge_without_and_with_the_hole_e": [-1.62, -1.41], "species'_gain_of_bader_electrons_with_the_hole": 0.37, "correction_for_the_hole's_images_already_included_eV": -0.12}}, {"line": "C 1s", "atom": "C6", "which_is": "C in SiH2(NHtBu)2, bonded to 3 H and C", "atoms_like_it_with_itself": 6, "bond_lengths_ang": {"H": [1.09, 1.09, 1.09], "C": [1.52]}, "height_over_the_clean_face's_outermost_heavy_atom_ang": 3.1, "binding_energy_eV": {"r²SCAN": 284.42, "RPBE": 284.5, "PBEsol": 284.44}, "shifts": [{"from": "free SiH2(NHtBu)2's C bonded to 3 H and C", "eV": {"r²SCAN": -0.45, "RPBE": -0.56, "PBEsol": -0.54}, "initial-state_part_in_r²SCAN_eV": 1.3, "final-state_part_in_r²SCAN_eV": -1.75}], "in_r²SCAN": {"bader_charge_without_and_with_the_hole_e": [0.01, -1.14], "species'_gain_of_bader_electrons_with_the_hole": 0.32, "range_of_the_like_atoms'_initial-state_shifts_from_this_one_eV": [-0.04, 0.45], "correction_for_the_hole's_images_already_included_eV": -0.1}}, {"line": "Si 2p3/2", "atom": "Si7", "which_is": "surface Si bonded to 3 Co, and to N of the species", "atoms_like_it_with_itself": 1, "bond_lengths_ang": {"Co": [2.29, 2.31, 2.33], "species N": [2.11]}, "height_over_the_clean_face's_outermost_heavy_atom_ang": 0.2, "binding_energy_eV": {"r²SCAN": 99.37, "RPBE": 99.46, "PBEsol": 99.58}, "shifts": [{"from": "the substrate's own line", "eV": {"r²SCAN": -0.02, "RPBE": -0.04, "PBEsol": 0.0}, "initial-state_part_in_r²SCAN_eV": 0.18, "final-state_part_in_r²SCAN_eV": -0.2}], "in_r²SCAN": {"bader_charge_without_and_with_the_hole_e": [0.76, -0.04], "correction_for_the_hole's_images_already_included_eV": 0.0}}], "agreement_of_the_functionals": {"shifts_whose_sign_they_agree_on": 4, "shifts_whose_sign_they_disagree_on": 0, "other_shifts_within_0.1_eV_of_zero_in_one_or_more": 4, "their_mean_span": "0.12 eV, or 28% of the shifts' mean size"}, "clean_face's_top_atoms'_binding_energies_in_r²SCAN_eV": ["Si bonded to 3 Co and 3 Si, 0.0 Å deep: 98.54", "Si bonded to 4 Co and 3 Si, 1.4 Å deep: 99.23", "Si bonded to 4 Co, 2.9 Å deep: 99.33"], "structure": {"about": "In Å, with z along the outward normal. The atoms with lines are numbered, and the rest of the species and the slab's nearest atoms follow.", "cell_ang": [[11.259, 0.0, 0.0], [-5.629, 9.75, 0.0], [0.0, 0.0, 24.0]], "atoms": ["Si1 0.00 0.00 0.00", "N2 -1.69 0.48 -0.52", "C3 2.12 1.43 1.24", "C4 -2.46 1.38 0.47", "N5 0.94 1.38 0.33", "C6 -2.00 2.82 0.30", "Si7 -1.70 0.74 -2.61", "H -0.11 -0.82 1.23", "H 0.44 -0.90 -1.08", "C -3.95 1.26 0.19", "C -2.20 0.92 1.90", "H -4.51 1.80 0.96", "H -4.20 1.69 -0.78", "H -4.28 0.21 0.20", "H -1.16 1.06 2.20", "H -2.81 1.53 2.57", "H -2.47 -0.13 2.05", "H -2.64 3.48 0.89", "H -2.09 3.14 -0.74", "H -0.97 2.95 0.61", "H -2.20 -0.41 -0.54", "C 1.64 1.33 2.69", "C 3.10 0.29 0.93", "C 2.80 2.77 1.01", "H 0.96 2.15 2.92", "H 1.13 0.38 2.87", "H 2.49 1.38 3.37", "H 2.63 -0.69 1.07", "H 3.46 0.36 -0.10", "H 3.97 0.34 1.60", "H 2.11 3.59 1.20", "H 3.16 2.85 -0.02", "H 3.66 2.88 1.68", "H 1.05 2.00 -0.46", "Co 0.16 1.80 -3.43", "Co -3.55 1.80 -3.49", "Co -1.70 -1.42 -3.47", "Si 0.17 -2.53 -2.87", "Si -5.47 0.72 -2.87", "Si -1.68 2.90 -4.22", "Si 0.17 -0.36 -4.21", "Si -3.57 -0.37 -4.22", "Si -3.58 3.99 -2.85", "Si 2.06 0.72 -2.87", "Co 2.06 -1.45 -3.53", "Si -1.70 -5.77 -2.78", "Si 0.18 3.97 -2.78", "Co -1.69 5.06 -3.45", "Si -3.57 -2.53 -2.78"]}, "run_times": ["the ground state of a slab in VASP, in PBEsol and then RPBE and then r²SCAN (114 atoms): 1,531 s on 16 vCPUs (AMD EPYC).", "a core hole of a slab in VASP, in PBEsol and then RPBE and then r²SCAN, 7 runs (114 atoms): 1,269 to 2,904 s each on 16 vCPUs (AMD EPYC)."]}